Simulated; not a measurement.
{"formula": "Mg4AuSn", "space_group": "Pnma", "property": "Mössbauer parameters", "of": {"nucleus": "197Au"}, "method": {"name": "r²SCAN", "program": "dft", "known_error": "Those of linear gold(I) were 11 to 38% too small, and those of square-planar gold(III) up to 1.9 mm/s off, most of all where the measured one is near zero."}, "notes": ["Spin–orbit coupling is left out, which can move the gradients at and beside Au and Sn. In our tests it moved some heavy elements' by next to nothing, and Bi's in Bi₂Se₃ by over half.", "The line was fitted to shifts from −1.47 to +2.45 mm/s, so one outside that range may be further off."], "values": {"sites": {"Au": {"isomer_shift_mm_per_s": null, "quadrupole_splitting_mm_per_s": 2.11, "Vzz_1e21_V_per_m2": 19.7, "asymmetry": 0.24, "Vzz_axis": "along b"}}}, "structure": {"cell": {"a": 7.834, "b": 3.572, "c": 18.182}, "sites": [["Mg", "4c", 0.018, 0.25, 0.0641], ["Mg", "4c", 0.0657, 0.25, 0.7997], ["Mg", "4c", 0.1176, 0.25, 0.3459], ["Mg", "4c", 0.1249, 0.25, 0.5473], ["Au", "4c", 0.2488, 0.25, 0.9419], ["Sn", "4c", 0.2531, 0.25, 0.1882]], "relaxed_in": "r²SCAN", "starting_structure": "a calculated one from the Alexandria database"}, "ground_state": {"method": "r²SCAN", "program": "dft", "energy_above_hull_meV_per_atom": 42, "magnetic_order": "none"}, "notes_on_the_results": {"notes": ["The parameters are for atoms at rest. Velocities are for the γ ray of 77.3 keV. The splitting has the sign of eQVzz, for the ground level's tabulated quadrupole moment Q of +547 mb (Stone, IAEA, INDC(NDS)-0833, 2021).", "At Au the isomer shift comes out as +5.51 mm/s.", "By Löwdin's projections in the DFT code, Au's d orbitals hold 9.83 electrons, and dxy + dx²−y² − (dxz + dyz)/2 − dz² is −0.02, with z along the axis of Vzz. These counts move charge from anions to cations, so they compare only between sites with like neighbours, and to about 0.03 electron. A positive imbalance makes Vzz more positive, but uneven p orbitals, which aren't counted, often outweigh it.", "The isomer shift is against a source in Pt, from the density at the nucleus by a straight line that is fitted to the measured shifts of 12 sites. It misses those by nearly a fifth of their range, so the shift isn't given as a value."]}, "run_times": {"this_property": ["r²SCAN single point with electric field gradients (24 atoms, 360 k-points): 3.2 min on 4 vCPUs (Intel Xeon).", "r²SCAN single point with electric field gradients on a coarser k-mesh as a check (24 atoms, 180 k-points): 72 s on 4 vCPUs (Intel Xeon).", "r²SCAN single point (24 atoms, 180 k-points): 62 s on 16 vCPUs (Intel Xeon).", "Together these used 34 vCPU-minutes."]}}